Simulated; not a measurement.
{"formula": "Ti2SbTe2", "space_group": "R-3m", "property": "electric field gradients and quadrupole couplings", "method": {"name": "r²SCAN+rVV10", "program": "dft", "known_error": "In our tests on 74 crystals, none a known magnet or with a U, 83 quadrupole couplings lay typically 10% from the measured ones, but small ones can be far off, and in four salts with nearly degenerate d orbitals Fe's Mössbauer splittings were mostly 1.6 to 3 times too large."}, "notes": ["The gradients are for atoms at rest. Vzz is the tensor's principal value of largest size. A coupling is the size of eQVzz/h, for the isotope's tabulated quadrupole moment Q (Stone, IAEA, INDC(NDS)-0833, 2021).", "Spin–orbit coupling is left out, which can move the gradients at and beside Sb and Te. In our tests it moved some heavy elements' by next to nothing, and Bi's in Bi₂Se₃ by over half.", "The gradients are those of the magnetic state, whose order, uneven filling of the orbitals or slight distortion can give a site a gradient or an asymmetry that the structure's symmetry forbids. Where it makes a site's atoms differ, the largest is given. An NQR line leaves out the hyperfine field of that order, which would split it."], "caution": "Some of these results are doubtful; see the notes after them.", "structure": {"cell": {"a": 3.843, "c": 29.618}, "sites": [["Ti", "6c", 0, 0, 0.3901], ["Sb", "3a", 0, 0, 0], ["Te", "6c", 0, 0, 0.2208]], "relaxed_in": "r²SCAN+rVV10", "starting_structure": "a calculated one from the Alexandria database"}, "values": {"sites": {"Ti": {"Vzz_1e21_V_per_m2": -1.29, "asymmetry": 0.0, "isotope": "49Ti", "quadrupole_coupling_size_MHz": 7.69, "highest_NQR_line_MHz": 1.65}, "Sb": {"Vzz_1e21_V_per_m2": -5.41, "asymmetry": 0.0, "Vzz_axis": "along c", "isotope": "121Sb", "quadrupole_coupling_size_MHz": 71.0, "highest_NQR_line_MHz": 21.3}, "Te": {"Vzz_1e21_V_per_m2": -5.41, "asymmetry": 0.0}}}, "ground_state": {"method": "r²SCAN+rVV10", "program": "dft", "energy_above_hull_meV_per_atom": 75, "magnetic_order": "antiferromagnetic"}, "notes_on_the_results": {"notes": ["By Löwdin's projections, Sb's p orbital along the axis of Vzz holds 1.34 electrons, and the two across it 1.29 each on average. These counts move charge from anions to cations, so they compare only between sites with like neighbours, and to about 0.03 electron. In our tests an imbalance of under 0.2 electron followed the gradient poorly.", "At Ti and Te, a coarser mesh of k-points may change the gradient by up to a quarter, or by 0.04 × 10²¹ V/m² where it is small.", "The remaining notes are on the crystal's structure and ground state.", "Only some starts reach its moments, and DFT often gives such a metal moments that the real one lacks, so this one's may not be real."]}, "run_times": {"this_property": ["r²SCAN+rVV10 single point with electric field gradients, 2 runs (10 atoms, spin-polarised): 29 s (968 k-points) and 78 s (1,936 k-points) on 16 vCPUs (AMD EPYC).", "r²SCAN+rVV10 single point (10 atoms, 392 k-points, spin-polarised): 18 s on 16 vCPUs (AMD EPYC).", "Together these used 33 vCPU-minutes."]}}